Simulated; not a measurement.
{"series": "Permittivity and gap: a (hkl) superlattice of rock-salt MgO and CaO, with 2 and 2 planes of cations in turn, stress-free", "what_changes": "the layers' plane", "about": "These values are gathered from the members' own records, and the series may have further members that aren't given here. A pair of members is compared in the methods that have both. The methods disagree on it if two put it in opposite orders, each by more than any stated margin, and it's otherwise too close to tell if one is within that margin. Signs are counted likewise. A percentage is null where the mean size is within the margin. Agreement between methods doesn't show that they're right.", "quantities": [{"quantity": "1000 over the static permittivity normal to the layers", "methods_and_checks": ["DFT in VASP at 0 K, in small ordered cells, from structures that the learned potential PET-MAD proposed. Each functional has its own relaxations. Of the checks against measurements that bear on such cells, r²SCAN+rVV10 passed 2 and missed none, as the members' records say. None was of a superlattice. Measured films of about Mg₁₃Be₃O₁₆ have a permittivity of 18 (Lee and others), nearly twice MgO's, which this method misses: r²SCAN+rVV10 gives about 9.6, against MgO's 9.5."], "members": [{"member": "(001)", "r²SCAN+rVV10": 92.5, "PBEsol": 86.0, "LDA": 91.2}, {"member": "(110)", "r²SCAN+rVV10": 83.7, "PBEsol": 78.0, "LDA": 82.6}, {"member": "(111)", "r²SCAN+rVV10": 78.2, "PBEsol": 72.7, "LDA": 77.0}], "agreement": {"margin": 0.7, "all methods": {"on_each_member's_sign": {"agree": 3, "disagree": 0}, "on_each_pair's_order": {"agree": 3, "disagree": 0}}, "PBEsol against r²SCAN+rVV10": {"on_each_member's_sign": {"agree": 3, "disagree": 0}, "on_each_pair's_order": {"agree": 3, "disagree": 0}, "mean_difference": -5.9, "mean_absolute_difference_as_percent_of_the_mean_size": 7.0, "mean_absolute_difference_in_changes_between_members_as_percent_of_their_mean_size": 7.0}, "LDA against r²SCAN+rVV10": {"on_each_member's_sign": {"agree": 3, "disagree": 0}, "on_each_pair's_order": {"agree": 3, "disagree": 0}, "mean_difference": -1.2, "mean_absolute_difference_as_percent_of_the_mean_size": 1.4, "mean_absolute_difference_in_changes_between_members_as_percent_of_their_mean_size": 1.4}}}, {"quantity": "1000 over the mean static permittivity", "methods_and_checks": ["DFT in VASP at 0 K, in small ordered cells, from structures that the learned potential PET-MAD proposed. Each functional has its own relaxations. Of the checks against measurements that bear on such cells, r²SCAN+rVV10 passed 2 and missed none, as the members' records say. None was of a superlattice. Measured films of about Mg₁₃Be₃O₁₆ have a permittivity of 18 (Lee and others), nearly twice MgO's, which this method misses: r²SCAN+rVV10 gives about 9.6, against MgO's 9.5."], "members": [{"member": "(001)", "r²SCAN+rVV10": 29.1, "PBEsol": 33.4, "LDA": 39.7}, {"member": "(110)", "r²SCAN+rVV10": 41.4, "PBEsol": 44.6, "LDA": 50.1}, {"member": "(111)", "r²SCAN+rVV10": 76.9, "PBEsol": 71.8, "LDA": 76.5}], "agreement": {"margin": 0.7, "all methods": {"on_each_member's_sign": {"agree": 3, "disagree": 0}, "on_each_pair's_order": {"agree": 3, "disagree": 0}}, "PBEsol against r²SCAN+rVV10": {"on_each_member's_sign": {"agree": 3, "disagree": 0}, "on_each_pair's_order": {"agree": 3, "disagree": 0}, "mean_difference": 0.8, "mean_absolute_difference_as_percent_of_the_mean_size": 8.5, "mean_absolute_difference_in_changes_between_members_as_percent_of_their_mean_size": 19.7}, "LDA against r²SCAN+rVV10": {"on_each_member's_sign": {"agree": 3, "disagree": 0}, "on_each_pair's_order": {"agree": 3, "disagree": 0}, "mean_difference": 6.3, "mean_absolute_difference_as_percent_of_the_mean_size": 13.4, "mean_absolute_difference_in_changes_between_members_as_percent_of_their_mean_size": 23.0}}}, {"quantity": "the permittivity between fields of ±1 MV/cm normal to the layers", "methods_and_checks": ["DFT in VASP at 0 K, in small ordered cells, from structures that the learned potential PET-MAD proposed. Each functional has its own relaxations. For such cells it has no check against measurements."], "members": [{"member": "(001)", "r²SCAN+rVV10": 10.8, "PBEsol": 11.6, "LDA": 11.0}, {"member": "(110)", "r²SCAN+rVV10": 11.9, "PBEsol": 12.8, "LDA": 12.1}, {"member": "(111)", "r²SCAN+rVV10": 12.7, "PBEsol": 13.7, "LDA": 12.9}], "agreement": {"margin": 0.4, "all methods": {"on_each_member's_sign": {"agree": 3, "disagree": 0}, "on_each_pair's_order": {"agree": 3, "disagree": 0}}, "PBEsol against r²SCAN+rVV10": {"on_each_member's_sign": {"agree": 3, "disagree": 0}, "on_each_pair's_order": {"agree": 3, "disagree": 0}, "mean_difference": 0.9, "mean_absolute_difference_as_percent_of_the_mean_size": 7.6, "mean_absolute_difference_in_changes_between_members_as_percent_of_their_mean_size": 10.5}, "LDA against r²SCAN+rVV10": {"on_each_member's_sign": {"agree": 3, "disagree": 0}, "on_each_pair's_order": {"agree": 3, "disagree": 0}, "mean_difference": 0.2, "mean_absolute_difference_as_percent_of_the_mean_size": 1.7, "mean_absolute_difference_in_changes_between_members_as_percent_of_their_mean_size": 0.0}}}, {"quantity": "the gap, in eV", "methods_and_checks": ["DFT in VASP at 0 K, in small ordered cells, from structures that the learned potential PET-MAD proposed. Each functional has its own relaxations, but for the hybrids and any G₀W₀, which are on the r²SCAN+rVV10 structures. Of the checks against measurements that bear on such cells, HSE06 passed 1 and missed none, as the members' records say. None was of a superlattice."], "members": [{"member": "(001)", "r²SCAN+rVV10": 4.66, "PBEsol": 3.95, "LDA": 3.9, "HSE06": 5.7, "dielectric-dependent hybrid": 6.66}, {"member": "(110)", "r²SCAN+rVV10": 5.05, "PBEsol": 4.31, "LDA": 4.34, "HSE06": 6.07, "dielectric-dependent hybrid": 7.04}, {"member": "(111)", "r²SCAN+rVV10": 4.48, "PBEsol": 3.91, "LDA": 3.8, "HSE06": 5.68, "dielectric-dependent hybrid": 6.66}], "agreement": {"margin": 0.02, "all methods": {"on_each_member's_sign": {"agree": 3, "disagree": 0}, "on_each_pair's_order": {"agree": 2, "disagree": 0, "too_close_to_tell": 1}}, "PBEsol against r²SCAN+rVV10": {"on_each_member's_sign": {"agree": 3, "disagree": 0}, "on_each_pair's_order": {"agree": 3, "disagree": 0}, "mean_difference": -0.673, "mean_absolute_difference_as_percent_of_the_mean_size": 14.2, "mean_absolute_difference_in_changes_between_members_as_percent_of_their_mean_size": 29.8}, "LDA against r²SCAN+rVV10": {"on_each_member's_sign": {"agree": 3, "disagree": 0}, "on_each_pair's_order": {"agree": 3, "disagree": 0}, "mean_difference": -0.717, "mean_absolute_difference_as_percent_of_the_mean_size": 15.2, "mean_absolute_difference_in_changes_between_members_as_percent_of_their_mean_size": 14.0}, "HSE06 against r²SCAN+rVV10": {"on_each_member's_sign": {"agree": 3, "disagree": 0}, "on_each_pair's_order": {"agree": 2, "disagree": 0, "too_close_to_tell": 1}, "mean_difference": 1.09, "mean_absolute_difference_as_percent_of_the_mean_size": 23.0, "mean_absolute_difference_in_changes_between_members_as_percent_of_their_mean_size": 31.6}, "dielectric-dependent hybrid against r²SCAN+rVV10": {"on_each_member's_sign": {"agree": 3, "disagree": 0}, "on_each_pair's_order": {"agree": 2, "disagree": 0, "too_close_to_tell": 1}, "mean_difference": 2.06, "mean_absolute_difference_as_percent_of_the_mean_size": 43.5, "mean_absolute_difference_in_changes_between_members_as_percent_of_their_mean_size": 33.3}}}]}